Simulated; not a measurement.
{"formula": "Cr5MnIr6", "space_group": "Immm", "property": "relaxed structure and formation energy", "method": {"name": "r²SCAN", "program": "dft", "known_error": "On magnetic metals in our tests, it missed measured formation enthalpies by 0.08 eV per atom and volumes by 2% on average. Its competing phases and elements may have used any of our builds. Put on one zero, their energies agreed within 0.13 meV per atom in nine of ten, but about one magnetic run in fifty ended in another state."}, "notes": ["A learned potential took the relaxation's first steps, and DFT finished it. No distortion of lower symmetry was looked for, except any that an order of spins or orbitals brings, so the crystal may be unstable against one.", "In our tests the cohesive energies of 22 transition metals missed by 0.4 eV per atom on average, and a compound carries its elements' errors in proportion.", "The states at the Fermi level are averaged over about 0.1 eV.", "A label such as Cr1 counts that element's sites, in the structure's order.", "The formation energy is relative to antiferromagnetic bcc Cr, antiferromagnetic δ-Mn (lower in r²SCAN than its usual form) and fcc Ir.", "Our list of phases has no other structure of this formula, so none was compared.", "r²SCAN puts the magnetic metals Cr, Fe and Co too low in energy beside many of their compounds, so one that has been made can seem unstable, most of all where that element is among its competing phases. In our tests, the formation energies of CoSb, Co₂P, Zr₂Co, HfCo₂, FeGe, FeSi and Cr₃Si lay about 0.1 to 0.2 eV per atom above measured ones, but those of Pt's alloys with Cr or Fe (CrPt₃, FePt, FePt₃ and Fe₃Pt) lay about as far below.", "r²SCAN can give a metal moments that are too large, or that the real one lacks, and can choose the wrong order.", "r²SCAN's large moments on Cr made several metals' volumes over 5% too large in our tests."], "values": {"formation_energy_eV_per_atom": -0.286, "energy_above_hull_meV_per_atom": 6, "cohesive_energy_eV_per_atom": 5.57, "band_gap_eV": 0.0, "states_at_fermi_level_per_eV_per_atom": 1.14, "unenhanced_sommerfeld_coefficient_mJ_per_K2_per_mol_of_atoms": 2.69, "density_g_per_cm3": 14.93, "volume_Å3_per_atom": 13.6, "magnetic_order": "antiferromagnetic", "kind_of_order_is_decided_in_this_method": true, "net_moment_μB_per_formula_unit": 0.0, "formation_energy_with_spin_orbit_eV_per_atom": -0.287, "band_gap_with_spin_orbit_eV": 0.0, "states_at_fermi_level_with_spin_orbit_per_eV_per_atom": 1.14, "dimensions_of_bonding": 3, "is_polar": false, "nearest_neighbours_Å": {"Cr–Ir": 2.65, "Mn–Ir": 2.66}, "neighbours": {"Cr1": "8 Ir at 2.66 Å and 4 Cr at 2.70 Å [cuboctahedron]", "Cr2": "8 Ir (2 at 2.65, 4 at 2.66 and 2 at 2.69 Å), 2 Cr at 2.70 Å and 2 Mn at 2.74 Å [cuboctahedron]", "Cr3": "8 Ir (6 at 2.66 and 2 at 2.68 Å) and 4 Cr at 2.70 Å [cuboctahedron]", "Mn": "8 Ir at 2.66 Å and 4 Cr at 2.74 Å [cuboctahedron]", "Ir1": "6 Cr (4 at 2.66 and 2 at 2.69 Å), 2 Mn at 2.66 Å and 4 Ir at 2.71 Å [cuboctahedron]", "Ir2": "7 Cr (1 at 2.65, 5 at 2.66 and 1 at 2.68 Å), 1 Mn at 2.66 Å and 4 Ir (2 at 2.71 and 2 at 2.72 Å) [cuboctahedron]"}, "shortest_distances_of_other_pairs_Å": {"Mn–Mn": 3.83}, "lowest_mixture_of_other_formulas": [{"formula": "CrIr", "space_group": "Cmmm", "share_of_atoms": 0.667, "formation_energy_eV_per_atom": -0.253, "structure_is_by_analogy": true}, {"formula": "CrMnIr2", "space_group": "P4/mmm", "share_of_atoms": 0.333, "formation_energy_eV_per_atom": -0.371, "structure_is_from": "Alexandria"}], "energy_above_that_mixture_meV_per_atom": 6}, "structure": {"cell": {"a": 3.834, "b": 7.388, "c": 11.527}, "sites": [["Cr", "2a", 0, 0, 0], ["Cr", "4i", 0, 0, 0.3305], ["Cr", "4j", 0.5, 0, 0.1655], ["Mn", "2d", 0.5, 0, 0.5], ["Ir", "4h", 0, 0.2494, 0.5], ["Ir", "8l", 0, 0.2502, 0.1664]], "relaxed_in": "r²SCAN", "before_relaxation": {"source": "a calculated one from the Alexandria database", "space_group": "Immm", "cell": {"a": 3.791, "b": 7.4, "c": 11.405}, "sites": [["Cr", "2a", 0, 0, 0], ["Cr", "4i", 0, 0, 0.331], ["Cr", "4j", 0.5, 0, 0.165], ["Mn", "2d", 0.5, 0, 0.5], ["Ir", "4h", 0, 0.2528, 0.5], ["Ir", "8l", 0, 0.2491, 0.1666]]}}, "notes_on_the_results": {"notes": ["The values with spin–orbit coupling rest on a further run, with no atom moved and the spins started along c. All the others leave it out. The coupling's change in the states at the Fermi level is only rough, above all near a band's edge, since its tetrahedra aren't corrected for the bands' curvature.", "The hull is built from a list of measured and predicted phases of these elements, in the same method. Most of those were relaxed by a learned potential and then loosely by DFT, which in a few left the potential's cell as it was. Where a further search of such a phase's structure and magnetic order ended lower and lowers the hull, that result counts."]}, "run_times": {"relaxation_and_ground_state": ["The learned potential PET-OMat, first guess at the structure, which DFT may not use (12 atoms): 9 s on 4 vCPUs (AMD EPYC).", "r²SCAN single point, 29 runs (12 atoms, spin-polarised): from 21 s (72 k-points) to 60 s (225 k-points, light settings) on 4 vCPUs (Intel Xeon), summing to 19 min.", "r²SCAN single point, 27 runs (spin-polarised): from 6 s (12 atoms, 288 k-points, light settings) to 62 s (24 atoms, 150 k-points, light settings) on 16 vCPUs, summing to 13 min.", "r²SCAN relaxation (12 atoms, 288 k-points, spin-polarised, 9 steps): 3.1 min on 16 vCPUs (Intel Xeon).", "r²SCAN relaxation, 4 runs (spin-polarised): from 29 s (12 atoms, 540 k-points, 4 steps) to 36 s (12 atoms, 240 k-points, 6 steps) on 16 vCPUs, summing to 2.1 min.", "r²SCAN single point with band energies (24 atoms, 270 k-points, bands at 150 k-points, spin-polarised): 59 s on 16 vCPUs (AMD EPYC).", "r²SCAN single point with density of states (24 atoms, 72 k-points, 576-point k-mesh for the density of states, spin-polarised): 23 s on 16 vCPUs (AMD EPYC).", "r²SCAN+SOC single point with density of states (24 atoms, 72 k-points, 576-point k-mesh for the density of states): 1.8 min on 16 vCPUs (AMD EPYC).", "Together these used 7.0 vCPU-hours."]}}